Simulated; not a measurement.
{"formula": "LiScIn2Cl6", "space_group": "Fm-3m", "property": "band gap", "method": {"name": "HSE06, without phonons or spin–orbit coupling, but for the values that name the coupling", "program": "dft"}, "structure": {"cell": {"a": 9.924}, "sites": [["Li", "4a", 0, 0, 0], ["Sc", "4b", 0.5, 0.5, 0.5], ["In", "8c", 0.25, 0.25, 0.25], ["Cl", "24e", 0.2515, 0, 0]], "relaxed_in": "r²SCAN+rVV10", "starting_structure": "a calculated one from the Open Quantum Materials Database"}, "values": {"band_gap_eV": 4.19, "gap_type": "indirect", "valence_top_at": "X", "conduction_bottom_at": "L", "least_direct_gap_eV": 4.31, "least_direct_gap_at": "X", "band_gap_with_spin_orbit_eV": 4.18}, "ground_state": {"method": "r²SCAN+rVV10", "program": "dft", "energy_above_hull_meV_per_atom": 5, "band_gap_eV": 3.41, "magnetic_order": "none"}, "notes_on_the_results": {"notes": ["The gap with spin–orbit coupling is HSE06's, less the 0.01 eV that the coupling takes from the gap in r²SCAN on this structure.", "The remaining notes are on the crystal's structure and ground state.", "The crystal lies 5 meV per atom above another structure of this formula, one from Alexandria in space group P2_1/c."], "on_the_method": {"known_error": "In our tests on ten ionic halides to which it gave 4 to 6 eV, HSE06 was 1.1 to 2.6 eV narrower than the measured band gap."}}, "run_times": {"this_property": ["HSE06 single point with band energies (10 atoms, 3×3×3 k-mesh, bands at 3 k-points): 10 s on 16 vCPUs (AMD EPYC).", "r²SCAN single point, 2 runs (10 atoms): 4 s (4×4×4 k-mesh) and 7 s (6×6×6 k-mesh) on 4 vCPUs (Intel Xeon).", "r²SCAN single point with band energies, 2 runs (10 atoms, 4×4×4 k-mesh): 5 s (bands at 5 k-points) and 12 s (bands at 20 k-points) on 4 vCPUs (Intel Xeon).", "r²SCAN+SOC single point with band energies (10 atoms, 4×4×4 k-mesh, with a search for the band edges over many further k-points): 6 s on 16 vCPUs (AMD EPYC).", "Together these used 6.1 vCPU-minutes.", "Of these, the runs added for a study of the band edges with spin–orbit coupling (methods run: r²SCAN, r²SCAN+SOC) used 3.5 vCPU-minutes.", "A calculation may also rest on runs that weren't added for it."]}}